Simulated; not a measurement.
{"formula": "CaCoF5", "space_group": "C2/m", "property": "electric field gradients and quadrupole couplings", "method": {"name": "r²SCAN+U (U = 2.3 eV on Co)", "program": "dft", "known_error": "In our tests on 74 crystals, none a known magnet or with a U, 83 quadrupole couplings lay typically 10% from the measured ones, but small ones can be far off, and in four salts with nearly degenerate d orbitals Fe's Mössbauer splittings were mostly 1.6 to 3 times too large."}, "notes": ["The gradients are for atoms at rest. Vzz is the tensor's principal value of largest size. A coupling is the size of eQVzz/h, for the isotope's tabulated quadrupole moment Q (Stone, IAEA, INDC(NDS)-0833, 2021). A site's number counts its element's sites in the structure's order.", "The gradients are those of the magnetic state, whose order, uneven filling of the orbitals or slight distortion can give a site a gradient or an asymmetry that the structure's symmetry forbids. Where it makes a site's atoms differ, the largest is given. An NQR line leaves out the hyperfine field of that order, which would split it.", "The remaining notes are on the crystal's structure and ground state.", "In our tests on five chlorides and bromides, the gap in r²SCAN with a U was up to 1.5 eV too narrow. We have tested no fluoride, whose gap may be several eV too narrow.", "r²SCAN+U can choose the wrong magnetic order, or give one to a crystal that really has none."], "caution": "The crystal's structure or ground state is in some doubt; see the notes after the results.", "structure": {"cell": {"a": 10.335, "b": 3.854, "c": 6.507, "beta": 128.34}, "sites": [["Ca", "2a", 0, 0, 0], ["Co", "2d", 0, 0.5, 0.5], ["F", "2c", 0, 0, 0.5], ["F", "4i", 0.2735, 0, 0.2902], ["F", "4i", 0.4889, 0, 0.1891]], "relaxed_in": "r²SCAN+U (U = 2.3 eV on Co)", "starting_structure": "a calculated one from the Open Quantum Materials Database"}, "values": {"sites": {"Ca": {"Vzz_1e21_V_per_m2": 3.99, "asymmetry": 0.06, "isotope": "43Ca", "quadrupole_coupling_size_MHz": 3.93, "highest_NQR_line_MHz": 0.843}, "Co": {"Vzz_1e21_V_per_m2": 18.1, "asymmetry": 0.03, "Vzz_axis": "towards a neighbouring F", "isotope": "59Co", "quadrupole_coupling_size_MHz": 184, "highest_NQR_line_MHz": 39.4}, "F1": {"Vzz_1e21_V_per_m2": 13.4, "asymmetry": 0.04}, "F2": {"Vzz_1e21_V_per_m2": 9.13, "asymmetry": 0.04}, "F3": {"Vzz_1e21_V_per_m2": 6.39, "asymmetry": 0.47}}}, "ground_state": {"method": "r²SCAN+U", "program": "dft", "energy_above_hull_meV_per_atom": 23, "magnetic_order": "antiferromagnetic"}, "notes_on_the_results": {"notes": ["By Löwdin's projections, Co's d orbitals hold 6.69 electrons, and dxy + dx²−y² − (dxz + dyz)/2 − dz² is +0.77, with z along the axis of Vzz. These counts move charge from anions to cations, so they compare only between sites with like neighbours, and to about 0.03 electron. A positive imbalance makes Vzz more positive, but uneven p orbitals, which aren't counted, often outweigh it.", "The remaining notes are on the crystal's structure and ground state.", "The crystal's relaxation began in space group Cm with 7 atoms in the primitive cell, and ended within 0.03 Å of the higher symmetry of space group C2/m.", "The crystal lies 23 meV per atom above another structure of this formula, one from OQMD in space group C2/c.", "The electrons with a U may settle in several states, and this is the lowest that a search found in this cell."]}, "run_times": {"this_property": ["r²SCAN+U single point with electric field gradients (14 atoms, 225 k-points, spin-polarised): 82 s on 16 vCPUs (Intel Xeon).", "r²SCAN+U single point (14 atoms, 225 k-points, spin-polarised): 1.8 min on 16 vCPUs (Intel Xeon).", "Together these used 51 vCPU-minutes."]}}